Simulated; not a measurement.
{"title": "Co-reactant's ligand exchange, on amorphous SiO₂ with 4.1 OH per nm²: first SiH(NMe₂)₃ binds at O–H and loses NMe₂ as HNMe₂; and in this step H₂O replaces the grafted group's NMe₂ with OH, releasing HNMe₂", "sort": "co-reactant's ligand exchange", "process": "Steps of this sort occur in a co-reactant's half-cycle of atomic layer deposition. These molecules and this surface are one of many combinations that were calculated for comparison, and need not be a working process.", "equation": "O–SiH(NMe₂)₂* + H₂O → O–SiH(NMe₂)(OH)* + HNMe₂", "notation": "A star marks what is bound to the surface. The atoms before a grafted atom count the surface's hydrogens that its ligands have taken, and it may be bonded to more. NMe₂ is dimethylamido.", "surface": "amorphous SiO₂ with 4.1 OH per nm², carrying the product of O–H* + SiH(NMe₂)₃ → O–SiH(NMe₂)₂* + HNMe₂. Its Si atom is bonded to one O of the face's own", "molecules": ["SiH(NMe₂)₃, tris(dimethylamino)silane (3DMAS)", "H₂O, water", "HNMe₂, dimethylamine"], "series": [{"series": "on several surfaces: first SiH(NMe₂)₃ binds at X–H and loses NMe₂ as HNMe₂; and in this step H₂O replaces the grafted group's NMe₂ with OH, releasing HNMe₂", "what_changes": "the surface", "here": "amorphous SiO₂ with 4.1 OH per nm²"}, {"series": "on amorphous SiO₂ with 4.1 OH per nm²: first SiHL₃ binds at O–H and loses L as HL; and in this step H₂O replaces the grafted group's L with OH, releasing HL", "what_changes": "the ligand L", "here": "NMe₂"}, {"series": "on amorphous SiO₂ with 4.1 OH per nm²: first a precursor of Si binds at O–H and loses NMe₂ as HNMe₂; and in this step H₂O replaces the grafted group's NMe₂ with OH, releasing HNMe₂", "what_changes": "the rest of the precursor", "here": "SiH(NMe₂)₃"}, {"series": "on amorphous SiO₂ with 4.1 OH per nm²: H₂O replaces one NMe₂ of grafted SiH(NMe₂)₃", "what_changes": "the number of ligands lost to the surface before", "here": 1}], "method": {"slab": "The slab was cut from a glass that the learned potential PET-MAD-S 1.6 quenched from the melt, and that r²SCAN+rVV10 relaxed to zero stress. Its lower part is held, and the cut bonds there are capped with H or OH. That potential chose which silanols to condense, and annealed the top, and r²SCAN+rVV10 then chose among several forms. This is one patch of 1.5 nm² of one glass, whose sites differ from each other and from other patches'. It has strained small rings, and hollows about 5 Å deep. For this record DFT relaxed all but the 34 held atoms of the slab's 120 (Si₃₀C₄H₂₄N₂O₆₀), in a periodic cell of 12.05 by 12.04 Å at 91° (1.45 nm²) that is 27.5 Å high.", "dft": "Plane-wave PAW DFT in our DFT code, with a cutoff of 540 eV (around which the plane waves fade out), the Γ point alone, Gaussian smearing of 0.01 eV and a dipole correction. Each gas is one molecule in a box, at the same cutoff. Structures were converged on r²SCAN+rVV10's own forces, to 0.03 eV/Å unless a doubt says otherwise, by our optimiser, in which a learned potential only chooses the next point. Each energy is then a single point with a search for lower electronic states, magnetic ones included. The values in HSE06-D3(BJ), rev-vdW-DF2, RPBE and ωB97M-V are such single points on r²SCAN+rVV10's structures, and not those methods' own minima or saddles. RPBE has no dispersion term, so can put a state that dispersion binds, as it does a large adsorbed molecule, far too high.", "search": "Paths were searched with the potential PET-MAD (PET-MAD-S 1.6, learned from r²SCAN without spin), with D3(BJ) added. From 3 choices of reacting atoms it relaxed 205 poses with the bonds half made, tried to climb from 32 of them to saddles, and drove the bonds from 20 other starts, and found 35 paths, repeats included. The choices were of these sorts: at the grafted Si, with the molecule's hydrogen going straight to the NMe₂; at the grafted Si, with the molecule's proton passed on by an OH bonded to one Si. A second learned potential made 162 further searches for saddles and relaxed 200 poses of the adsorbed gas. 4 of the lowest paths were then tried in DFT. The record gives one that runs downhill from the gas if there is one, and otherwise the lowest, preferring those without side reactions. Each saddle has a negative curvature in DFT, and was followed down on both sides. A lower path, or another reaction altogether, may exist. Any barrier between the gas and the path's start wasn't searched for in DFT.", "clusters": "A value “on a cluster” is the slab's in ωB97M-V, plus the named method's less ωB97M-V's on C2H16N2O3Si2, which is cut from each structure around the reacting atoms, with H on its 6 cut bonds. A gas is its own cluster. Those runs are our DFT code's, all-electron and scalar-relativistic, with the functionals in x2c-TZVPPall with added diffuse functions, and with no counterpoise correction. CCSD(T) is on restricted Hartree–Fock orbitals, with a frozen core and frozen natural orbitals, in x2c-TZVPPall, and MP2 adds the step to x2c-QZVPPall with diffuse functions, without extrapolating. Whatever the cluster leaves out, such as most of a molecule's binding by dispersion, stays the hybrid's. As a test of the cut, the change from r²SCAN+rVV10 to ωB97M-V in the barrier differs by 0.03 eV between cluster and slab, or 6% of that value.", "zero_point_terms": "They are harmonic, from the vibrations of 19 atoms at and around the reacting bonds, with all the others held. Each is for r²SCAN+rVV10's own states, and needn't suit a method whose value is between others.", "warnings": "The optimiser's points go through the program's interface for dynamics, which can warn of a trajectory's energy whenever the search jumps to an unrelated structure. A real change of electronic state at a given structure shows against its single point, and is then listed as a doubt."}, "known_errors": ["This sort of step missed our check against measurements. Against 4 measured apparent activation energies, of silanes with silica's OH and of water with Al–CH₃, with zero-point terms added, r²SCAN+rVV10 was off by 0.27 eV on average (31% of their mean size), and too low in 2. On the same structures the error was 0.26 eV (30%) in HSE06-D3(BJ), 0.28 eV (33%) in rev-vdW-DF2, 0.48 eV (56%) in RPBE. Of 5 differences over 0.3 eV between those cases, r²SCAN+rVV10 had the right sign in 3, and was off by 0.45 eV (55%) on average. One reference was measured in supercritical CO₂, and one is our slope through two measured rates. No barrier of a metal precursor, or on a nitride, was checked. As a rough test of energies, one molecule's ligand exchanges in r²SCAN+rVV10 released this share of a whole cycle's measured heat, which includes the film's condensation: 72% for Al₂O₃.", "In 97 random steps of this kind, searched with one potential, a second search with twice the tries found a path more than 0.1 eV lower, or one with no barrier, in 16, where barriers averaged 0.9 eV. Three slower ones hadn't ended, and neither search can find a mechanism that wasn't among its routes.", "On our structures, mostly of non-metals, VASP's single points repeated 133 of r²SCAN+rVV10's barriers to 0.008 eV on average (1% of their mean size), and 159 reaction energies to 0.012 eV (1%). A finer k-mesh moved such values by under 0.01 eV on average (under 1%), and by 0.17 eV at most.", "Energies are electronic ones, extrapolated to no smearing, with no zero-point, thermal or entropy terms and no spin–orbit coupling. They hold for this slab and coverage, and the slab's size wasn't varied for this case."], "doubts": ["Some of these results are doubtful; see the notes after them."], "reacting_bonds": {"site_and_mechanism": "at the grafted Si, with the molecule's proton passed on by an OH bonded to one Si", "bonds_to_form": ["Si101–O121", "H122–O99", "H100–N113"], "bonds_to_break": ["O121–H122", "O99–H100"], "bonds_free_to_break_or_stay": ["Si101–N113"]}, "outcome": "Two saddles were found on the path.", "values": [{"quantity": "barrier", "definition": "The energy of saddle 1 less that of the adsorbed complex. It's the path's largest rise from a minimum to a later saddle. The path itself starts 0.23 eV above the latter, and no barrier between those two was calculated. In RPBE, another of the path's saddles or minima gives a larger value, which is the one given.", "eV": {"r²SCAN+rVV10": 0.43, "CCSD(T) on a cluster": 0.51, "HSE06-D3(BJ)": 0.57, "rev-vdW-DF2": 0.46, "RPBE": 0.45, "ωB97M-V": 0.48}, "agreement": "The slab's 4 methods with dispersion span 0.14 eV, or 33% of r²SCAN+rVV10's value.", "zero_point_term_to_add_eV": {"r²SCAN+rVV10": -0.09}}, {"quantity": "saddle's energy from the gas", "definition": "The energy of saddle 1 less that of the reactants apart. It's negative where the saddle lies below the gas's level. In RPBE, another of the path's saddles or minima gives a larger value, which is the one given.", "eV": {"r²SCAN+rVV10": -0.12, "CCSD(T) on a cluster": 0.04, "HSE06-D3(BJ)": 0.06, "rev-vdW-DF2": -0.03, "RPBE": 0.35, "ωB97M-V": 0.01}, "agreement": "The slab's 4 methods with dispersion disagree on the sign, and span 0.18 eV, or 150% of r²SCAN+rVV10's value. RPBE, without dispersion, has the opposite sign to r²SCAN+rVV10. CCSD(T) on a cluster has the opposite sign to r²SCAN+rVV10.", "zero_point_term_to_add_eV": {"r²SCAN+rVV10": 0.01}}, {"quantity": "reverse barrier", "definition": "The energy of saddle 1 less that of the path's end. It's the largest such rise on the way back from the path's end. In RPBE, another of the path's saddles or minima gives a larger value, which is the one given.", "eV": {"r²SCAN+rVV10": 0.41, "CCSD(T) on a cluster": 0.46, "HSE06-D3(BJ)": 0.46, "rev-vdW-DF2": 0.34, "RPBE": 0.4, "ωB97M-V": 0.45}, "agreement": "The slab's 4 methods with dispersion span 0.12 eV, or 29% of r²SCAN+rVV10's value.", "zero_point_term_to_add_eV": {"r²SCAN+rVV10": -0.21}}, {"quantity": "adsorption energy", "definition": "The energy of the adsorbed complex less that of the reactants apart. It's negative where the gas binds, before it reacts. Only places near the reacting sites were searched.", "eV": {"r²SCAN+rVV10": -0.55, "CCSD(T) on a cluster": -0.47, "HSE06-D3(BJ)": -0.51, "rev-vdW-DF2": -0.49, "RPBE": -0.1, "ωB97M-V": -0.47}, "agreement": "The slab's 4 methods with dispersion agree on the sign, and span 0.08 eV, or 15% of r²SCAN+rVV10's value. RPBE, without dispersion, has the same sign as r²SCAN+rVV10.", "zero_point_term_to_add_eV": {"r²SCAN+rVV10": 0.1}}, {"quantity": "reaction energy", "definition": "The energy of the products apart less that of the reactants apart. It's negative where the step releases energy. The surface after was relaxed from this path's end, and may not be in its lowest form.", "eV": {"r²SCAN+rVV10": -0.3, "CCSD(T) on a cluster": -0.25, "HSE06-D3(BJ)": -0.21, "rev-vdW-DF2": -0.23, "RPBE": -0.71, "ωB97M-V": -0.26}, "agreement": "The slab's 4 methods with dispersion agree on the sign, and span 0.09 eV, or 30% of r²SCAN+rVV10's value. RPBE, without dispersion, has the same sign as r²SCAN+rVV10.", "zero_point_term_to_add_eV": {"r²SCAN+rVV10": 0.1}}, {"quantity": "reaction energy before anything leaves", "definition": "The energy of the path's end less that of the reactants apart.", "eV": {"r²SCAN+rVV10": -0.53, "CCSD(T) on a cluster": -0.43, "HSE06-D3(BJ)": -0.39, "rev-vdW-DF2": -0.37, "RPBE": -0.04, "ωB97M-V": -0.44}, "agreement": "The slab's 4 methods with dispersion agree on the sign, and span 0.16 eV, or 30% of r²SCAN+rVV10's value. RPBE, without dispersion, has the same sign as r²SCAN+rVV10.", "zero_point_term_to_add_eV": {"r²SCAN+rVV10": 0.22}}, {"quantity": "desorption energy of what leaves", "definition": "The energy of the products apart less that of the path's end. It includes the surface's relaxation afterwards, and no barrier to it was searched for.", "eV": {"r²SCAN+rVV10": 0.23, "CCSD(T) on a cluster": 0.18, "HSE06-D3(BJ)": 0.18, "rev-vdW-DF2": 0.14, "RPBE": -0.67, "ωB97M-V": 0.18}, "agreement": "The slab's 4 methods with dispersion agree on the sign, and span 0.09 eV, or 39% of r²SCAN+rVV10's value. RPBE, without dispersion, has the opposite sign to r²SCAN+rVV10.", "zero_point_term_to_add_eV": {"r²SCAN+rVV10": -0.12}}], "rate_constants": {"about": "log₁₀ of rates in s⁻¹ over one saddle at one site, by harmonic transition-state theory. Each takes its method's energies, and r²SCAN+rVV10's quantum vibrations of the atoms that the zero-point terms cover, with those under 50 cm⁻¹ raised to that. The spread is that of the methods with dispersion. It isn't the whole error, since tunnelling, other paths, anharmonic motion and the other atoms' entropy are left out. None is given where a barrier is too low for the theory, or from a molecule that the method binds by under 3kT. They haven't been checked against measurements, and aren't rates of growth or etching.", "tables": [{"of": "From the gas over saddle 1. It's for a free site and an ideal gas at 1 Torr, and holds while adsorbed molecules mostly desorb again. None is given where they would mostly fill the site. In RPBE another saddle or minimum gives a larger rise, so there the step is probably slower.", "rates": [{"celsius": 100, "log10_per_second": {"r²SCAN+rVV10": 4.3, "CCSD(T) on a cluster": 2.2, "HSE06-D3(BJ)": 1.9, "rev-vdW-DF2": 3.1, "RPBE": -0.4, "ωB97M-V": 2.6}, "spread_in_decades": 2.4}, {"celsius": 200, "log10_per_second": {"r²SCAN+rVV10": 4.0, "CCSD(T) on a cluster": 2.4, "HSE06-D3(BJ)": 2.1, "rev-vdW-DF2": 3.1, "RPBE": 0.3, "ωB97M-V": 2.7}, "spread_in_decades": 1.9}, {"celsius": 300, "log10_per_second": {"r²SCAN+rVV10": 3.9, "CCSD(T) on a cluster": 2.5, "HSE06-D3(BJ)": 2.3, "rev-vdW-DF2": 3.1, "RPBE": 0.8, "ωB97M-V": 2.8}, "spread_in_decades": 1.6}, {"celsius": 400, "log10_per_second": {"r²SCAN+rVV10": 3.8, "CCSD(T) on a cluster": 2.6, "HSE06-D3(BJ)": 2.5, "rev-vdW-DF2": 3.1, "RPBE": 1.2, "ωB97M-V": 2.9}, "spread_in_decades": 1.3}]}, {"of": "From the adsorbed complex over saddle 1. The molecule can desorb instead, so this doesn't rank gases by how readily they react. In RPBE another saddle or minimum gives a larger rise, so there the step is probably slower.", "rates": [{"celsius": 100, "log10_per_second": {"r²SCAN+rVV10": 8.2, "CCSD(T) on a cluster": 7.2, "HSE06-D3(BJ)": 6.3, "rev-vdW-DF2": 7.8, "RPBE": null, "ωB97M-V": 7.6}, "spread_in_decades": 1.9}, {"celsius": 200, "log10_per_second": {"r²SCAN+rVV10": 9.3, "CCSD(T) on a cluster": 8.5, "HSE06-D3(BJ)": 7.8, "rev-vdW-DF2": 9.0, "RPBE": null, "ωB97M-V": 8.8}, "spread_in_decades": 1.5}, {"celsius": 300, "log10_per_second": {"r²SCAN+rVV10": 10.0, "CCSD(T) on a cluster": 9.3, "HSE06-D3(BJ)": 8.8, "rev-vdW-DF2": 9.7, "RPBE": null, "ωB97M-V": 9.6}, "spread_in_decades": 1.2}, {"celsius": 400, "log10_per_second": {"r²SCAN+rVV10": 10.5, "CCSD(T) on a cluster": 9.9, "HSE06-D3(BJ)": 9.5, "rev-vdW-DF2": 10.3, "RPBE": null, "ωB97M-V": 10.1}, "spread_in_decades": 1.0}]}, {"of": "Backwards from the path's end over saddle 1. The molecule can desorb instead, so this doesn't rank gases by how readily they react. In RPBE another saddle or minimum gives a larger rise, so there the step is probably slower.", "rates": [{"celsius": 100, "log10_per_second": {"r²SCAN+rVV10": 10.8, "CCSD(T) on a cluster": null, "HSE06-D3(BJ)": null, "rev-vdW-DF2": null, "RPBE": null, "ωB97M-V": null}}]}]}, "notes": ["A separate search over sites and conformers found no product of this equation alone that lies more than 0.05 eV below this path's."], "states": {"about": "All of these are r²SCAN+rVV10's, unless a key names another method. An atom's number is its place in the cell, and a bonded neighbour is any atom within about 1.3 times the sum of the covalent radii, which at a saddle can be a mere contact. Energies count from the surface before the step, with any arriving gas far away. An imaginary wavenumber is from DFT's curvature along a direction that the optimiser's model gave, so its size is a lower limit. Stiff vibrations are the harmonic ones above 1300 cm⁻¹, of the atoms around the reacting bonds alone. A slab's gap and edges are those of the whole thin slab at its k-points, surface states and underside included, so they aren't the material's own. Where a molecule has no bound empty level, its LUMO is a state of its box. The dipole is the whole cell's, and is positive where its positive end is on top.", "in_order": [{"state": "the surface before the step", "is": "a minimum", "lengths_Å": {"H100–N113": 1.62, "O99–H100": 1.03, "Si101–N113": 1.76}, "bonded_neighbours_Å": {"O99": "H100 1.03, Si79 1.61", "H100": "O99 1.03", "Si101": "H102 1.48, O92 1.64, N104 1.69, N113 1.76", "N113": "C112 1.47, C114 1.47, Si101 1.76"}, "bader_charges_e": {"O99": -1.52, "H100": 0.64, "Si101": 3.15, "N113": -1.48}, "gap_eV": {"r²SCAN+rVV10": 4.01, "HSE06-D3(BJ)": 4.9}, "band_edges_from_the_vacuum_eV": {"r²SCAN+rVV10": {"highest_filled": -5.52, "lowest_empty": -1.51}, "HSE06-D3(BJ)": {"highest_filled": -6.19, "lowest_empty": -1.29}}, "dipole_e_Å": -0.18}, {"state": "the arriving gas", "is": "a molecule of H₂O", "lengths_Å": {"O121–H122": 0.96}, "stiff_vibrations_per_cm": [1642, 3811, 3913], "bonded_neighbours_Å": {"O121": "H122 0.96, H123 0.96", "H122": "O121 0.96"}, "bader_charges_e": {"O121": -1.13, "H122": 0.57}, "homo_lumo_gap_eV": {"r²SCAN+rVV10": 7.22, "HSE06-D3(BJ)": 7.97}}, {"state": "the adsorbed complex", "is": "a minimum off the path, the lowest that was found with the gas whole, which may lie at another site", "energy_eV": -0.55, "lengths_Å": {"O121–H122": 0.97, "O121–H91": 1.67, "H122–O66": 1.95}, "bonded_neighbours_Å": {"O66": "Si57 1.64, Si71 1.65", "H91": "O90 0.99", "O121": "H123 0.97, H122 0.97", "H122": "O121 0.97"}, "bader_charges_e": {"O66": -1.67, "H91": 0.67, "O121": -1.18, "H122": 0.6, "sum over the atoms from the gas": 0.02}, "gap_eV": {"r²SCAN+rVV10": 4.02, "HSE06-D3(BJ)": 4.91}, "dipole_e_Å": -0.16}, {"state": "the path's start", "is": "a minimum", "energy_eV": -0.33, "lengths_Å": {"Si101–O121": 4.44, "H122–O99": 3.75, "H100–N113": 1.71, "O121–H122": 0.96, "O99–H100": 1.01, "Si101–N113": 1.76}}, {"state": "saddle 1", "is": "a saddle", "energy_eV": -0.12, "lengths_Å": {"Si101–O121": 3.35, "H122–O99": 2.56, "H100–N113": 1.33, "O121–H122": 0.96, "O99–H100": 1.18, "Si101–N113": 1.82}, "angles_deg": {"H122–O121–Si101": 123, "N113–Si101–O121": 68, "O121–H122–O99": 112, "H100–O99–H122": 80, "O99–H100–N113": 168, "Si101–N113–H100": 125}, "imaginary_wavenumber_per_cm": 605, "bonded_neighbours_Å": {"O99": "H100 1.18, Si79 1.60", "H100": "O99 1.18, N113 1.33", "Si101": "H102 1.48, O92 1.61, N104 1.68, N113 1.82", "N113": "H100 1.33, C114 1.48, C112 1.48, Si101 1.82", "O121": "H122 0.96, H123 0.97", "H122": "O121 0.96"}, "bader_charges_e": {"O99": -1.53, "H100": 0.6, "Si101": 3.15, "N113": -1.43, "O121": -1.18, "H122": 0.57}, "gap_eV": {"r²SCAN+rVV10": 4.15, "HSE06-D3(BJ)": 5.07}, "dipole_e_Å": -0.14}, {"state": "intermediate 1", "is": "a minimum", "energy_eV": -0.26, "lengths_Å": {"Si101–O121": 3.2, "H122–O99": 1.96, "H100–N113": 1.06, "O121–H122": 0.97, "O99–H100": 1.7, "Si101–N113": 1.86}}, {"state": "saddle 2", "is": "a saddle", "energy_eV": -0.16, "lengths_Å": {"Si101–O121": 2.33, "H122–O99": 1.68, "H100–N113": 1.05, "O121–H122": 0.99, "O99–H100": 1.71, "Si101–N113": 1.9}, "angles_deg": {"H122–O121–Si101": 114, "N113–Si101–O121": 75, "O121–H122–O99": 168, "H100–O99–H122": 63, "O99–H100–N113": 165, "Si101–N113–H100": 115}, "imaginary_wavenumber_per_cm": 69, "bonded_neighbours_Å": {"O99": "Si79 1.58", "H100": "N113 1.05", "Si101": "H102 1.49, O92 1.62, N104 1.69, N113 1.90", "N113": "H100 1.05, C114 1.49, C112 1.49, Si101 1.90", "O121": "H123 0.97, H122 0.99", "H122": "O121 0.99"}, "bader_charges_e": {"O99": -1.58, "H100": 0.5, "Si101": 3.15, "N113": -1.35, "O121": -1.28, "H122": 0.63}, "gap_eV": {"r²SCAN+rVV10": 4.41, "HSE06-D3(BJ)": 5.35}, "dipole_e_Å": 0.03}, {"state": "the path's end", "is": "a minimum", "energy_eV": -0.53, "lengths_Å": {"Si101–O121": 1.75, "H122–O99": 1.01, "H100–N113": 1.02, "O121–H122": 1.55, "O99–H100": 1.92, "Si101–N113": 1.99}, "bonded_neighbours_Å": {"O99": "H122 1.01, Si79 1.60", "H100": "N113 1.02", "Si101": "H102 1.51, O92 1.69, O121 1.75, N104 1.73, N113 1.99", "N113": "H100 1.02, C112 1.48, C114 1.48, Si101 1.99", "O121": "H123 0.97, Si101 1.75", "H122": "O99 1.01"}, "bader_charges_e": {"O99": -1.53, "H100": 0.44, "Si101": 3.18, "N113": -1.25, "O121": -1.42, "H122": 0.67}, "gap_eV": {"r²SCAN+rVV10": 3.59, "HSE06-D3(BJ)": 4.49}, "dipole_e_Å": -0.23}, {"state": "the surface after the step", "is": "a minimum", "lengths_Å": {"Si101–O121": 1.65, "H122–O99": 0.98, "O121–H122": 1.78}, "stiff_vibrations_per_cm": [2274, 3447, 3506], "bonded_neighbours_Å": {"O99": "H122 0.98, Si79 1.60", "Si101": "H102 1.47, O92 1.64, O121 1.65, N104 1.70", "O121": "H123 0.98, Si101 1.65", "H122": "O99 0.98"}, "bader_charges_e": {"O99": -1.5, "Si101": 3.19, "O121": -1.48, "H122": 0.66}, "gap_eV": {"r²SCAN+rVV10": 3.98, "HSE06-D3(BJ)": 4.89}, "band_edges_from_the_vacuum_eV": {"r²SCAN+rVV10": {"highest_filled": -5.58, "lowest_empty": -1.6}, "HSE06-D3(BJ)": {"highest_filled": -6.28, "lowest_empty": -1.38}}, "dipole_e_Å": -0.25}, {"state": "the leaving gas", "is": "a molecule of C₂H₇N", "lengths_Å": {"H100–N113": 1.01}, "bonded_neighbours_Å": {"H100": "N113 1.01", "N113": "H100 1.01, C114 1.45, C112 1.45"}, "bader_charges_e": {"H100": 0.34, "N113": -1.03}, "homo_lumo_gap_eV": {"r²SCAN+rVV10": 5.15, "HSE06-D3(BJ)": 5.6}}]}, "structures": {"about": "Positions in Å of the reacting groups and the atoms that hold them, with the vacuum along +z. The slab is periodic in its plane, so two bonded atoms may be printed a cell apart. The minima and saddles are r²SCAN+rVV10's.", "the path's start": "Si79 11.22 6.51 14.87; O92 11.26 1.08 15.77; O99 11.10 5.23 15.83; H100 11.72 4.44 15.97; Si101 12.80 1.63 15.93; H102 13.45 1.79 14.61; N104 13.61 0.47 16.86; C112 12.45 3.34 17.99; N113 12.80 3.26 16.57; C114 14.02 4.04 16.30; H115 11.54 2.76 18.18; H116 12.24 4.37 18.27; H117 13.26 2.97 18.63; H118 14.87 3.72 16.93; H119 14.31 3.93 15.25; H120 13.84 5.10 16.50; O121 9.27 3.39 17.95; H122 8.87 4.00 18.58; H123 8.51 2.96 17.53", "saddle 1": "Si79 11.21 6.45 14.86; O92 11.23 1.03 15.77; O99 11.06 5.14 15.77; H100 11.69 4.21 16.13; Si101 12.28 1.57 16.87; H102 13.63 1.02 16.61; N104 11.79 1.08 18.41; C112 12.91 4.02 17.91; N113 12.57 3.35 16.63; C114 13.68 3.54 15.66; H115 12.09 3.87 18.61; H116 13.04 5.08 17.72; H117 13.83 3.62 18.34; H118 14.62 3.15 16.04; H119 13.44 3.03 14.72; H120 13.79 4.60 15.46; O121 9.67 3.41 17.87; H122 9.62 4.36 17.74; H123 8.82 3.08 17.53", "saddle 2": "Si79 11.19 6.48 14.87; O92 11.30 0.85 15.74; O99 11.08 5.17 15.76; H100 12.13 3.86 16.09; Si101 12.03 1.51 17.02; H102 13.38 0.87 17.06; N104 11.46 1.12 18.56; C112 13.27 3.87 17.76; N113 12.79 3.18 16.54; C114 13.90 2.99 15.57; H115 12.42 4.06 18.42; H116 13.73 4.82 17.48; H117 14.00 3.24 18.27; H118 14.70 2.41 16.03; H119 13.53 2.47 14.69; H120 14.28 3.97 15.27; O121 10.25 3.01 17.04; H122 10.44 3.86 16.58; H123 9.32 2.79 16.87", "the path's end": "Si79 11.25 6.54 14.91; O92 11.21 0.72 15.80; O99 11.53 5.34 15.93; H100 12.70 3.84 16.23; Si101 11.52 1.77 17.09; H102 12.62 0.88 17.61; N104 10.67 1.73 18.60; C112 13.78 3.32 17.86; N113 13.04 2.97 16.63; C114 13.92 2.31 15.65; H115 13.13 3.87 18.53; H116 14.66 3.92 17.62; H117 14.10 2.40 18.35; H118 14.23 1.34 16.04; H119 13.37 2.16 14.72; H120 14.81 2.92 15.45; O121 10.55 3.06 16.40; H122 10.97 4.51 16.07; H123 9.60 2.91 16.46"}, "notes_on_the_results": {"doubts": ["At the path's end what is to leave is still bonded to an overfull atom (Si101–N113). No sound way on from there was found, so a higher saddle may follow."]}, "run_times": ["search for the lowest product with the learned potential PET-MAD and D3(BJ), 2 runs (123 to 130 atoms): 811 to 829 s each on 16 vCPUs (AMD EPYC).", "first guesses at the step's saddles with the learned potential PET-MAD and D3(BJ), 2 runs (123 to 130 atoms): 369 to 527 s each on 16 vCPUs (AMD EPYC, Intel Xeon).", "relaxations with a learned potential, and not DFT, 3 runs (113 to 123 atoms): 45 to 52 s each on one shared H100.", "checks of the proposed structures with the learned potential PET-MAD and D3(BJ), 3 runs (123 to 130 atoms): 73 to 293 s each on 8 vCPUs (Intel Xeon).", "r²SCAN+rVV10 relaxation in our DFT code, with the learned potential PET-MAD choosing the steps, 15 runs (101 to 123 atoms): 38 to 191 s each on 16 vCPUs (AMD EPYC, Intel Xeon).", "r²SCAN+rVV10 single point in our DFT code, with a search for lower electronic states, 20 runs (101 to 123 atoms): 40 to 79 s each on 16 vCPUs (AMD EPYC, Intel Xeon).", "r²SCAN+rVV10 relaxation of a molecule in our DFT code, with the learned potential PET-MAD choosing the steps, 4 runs (3 to 29 atoms): 12 to 43 s each on 8 vCPUs (AMD EPYC).", "r²SCAN+rVV10 single point of a molecule in our DFT code, with a search for lower electronic states, 4 runs (3 to 29 atoms): 15 to 45 s each on 8 vCPUs (AMD EPYC).", "search for the step's paths with the learned potential PET-MAD and D3(BJ) (123 atoms): 5,074 s on 16 vCPUs (AMD EPYC).", "searches for saddles and their ends with a learned potential, and not DFT, 3 runs (123 atoms): 38 to 222 s each on one shared H100.", "turning groups about their bonds, with no energies: 2 s on 4 vCPUs (AMD EPYC).", "r²SCAN+rVV10 search for saddles and their ends in our DFT code, with the learned potential PET-MAD choosing the steps, 2 runs (123 atoms): 861 to 1,396 s each on 16 vCPUs (AMD EPYC).", "rev-vdW-DF2 single point of a molecule in our DFT code, with a search for lower electronic states, 2 runs (3 to 10 atoms): 11 to 20 s each on 8 vCPUs (AMD EPYC).", "RPBE single point of a molecule in our DFT code, with a search for lower electronic states, 2 runs (3 to 10 atoms): 6 to 13 s each on 8 vCPUs (AMD EPYC).", "HSE06-D3(BJ) single point of a molecule in our DFT code, with a search for lower electronic states, 2 runs (3 to 10 atoms): 12 to 24 s each on 8 vCPUs (AMD EPYC).", "ωB97M-V single point of a molecule in our DFT code, with a search for lower electronic states, 2 runs (3 to 10 atoms): 34 to 57 s each on 8 vCPUs (AMD EPYC).", "rev-vdW-DF2 single point in our DFT code, with a search for lower electronic states (120 atoms): 54 s on 16 vCPUs (AMD EPYC).", "RPBE single point in our DFT code, with a search for lower electronic states (120 atoms): 37 s on 16 vCPUs (AMD EPYC).", "HSE06-D3(BJ) single point in our DFT code, with a search for lower electronic states (120 atoms): 15 s on one H200.", "ωB97M-V single point in our DFT code, with a search for lower electronic states (120 atoms): 30 s on one H200.", "rev-vdW-DF2 single points on 5 structures in our DFT code, with a search for lower electronic states (123 atoms): 251 s on 16 vCPUs (AMD EPYC).", "RPBE single points on 5 structures in our DFT code, with a search for lower electronic states (123 atoms): 165 s on 16 vCPUs (AMD EPYC).", "HSE06-D3(BJ) single points on 5 structures in our DFT code, with a search for lower electronic states (123 atoms): 72 s on one H200.", "ωB97M-V single points on 5 structures in our DFT code, with a search for lower electronic states (123 atoms): 117 s on one H200.", "r²SCAN+rVV10 force constants by finite differences in our DFT code, 6 runs (113 to 123 atoms): 455 to 2,141 s each on 16 vCPUs (AMD EPYC, Intel Xeon).", "r²SCAN+rVV10 force constants by finite differences in our DFT code, 2 runs (3 to 10 atoms): 35 to 162 s each on 8 vCPUs (AMD EPYC).", "single points of a molecule or a capped cluster in HSE06-D3(BJ), ωB97M-V, r²SCAN+rVV10, in a triple-zeta basis, in our DFT code, 8 runs (3 to 25 atoms): 4 to 33 s each on 8 vCPUs (AMD EPYC, Intel Xeon).", "CCSD(T) of a molecule or a capped cluster in a triple-zeta basis, with MP2 in a quadruple-zeta one, in our DFT code, 6 runs (15 to 25 atoms): 40 to 258 s each on 16 vCPUs (AMD EPYC, Intel Xeon).", "CCSD(T) of a molecule or a capped cluster in a triple-zeta basis, with MP2 in a quadruple-zeta one, in our DFT code, 2 runs (3 to 10 atoms): 4 to 19 s each on 8 vCPUs (AMD EPYC, Intel Xeon)."]}